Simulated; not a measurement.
{"series": "Scattering at the faces of NiAl (CsCl type), with one adsorbed H in the cell", "what_changes": "the face", "about": "These values are gathered from the members' own records, and the series may have further members that aren't given here. A pair of members is compared in the methods that have both. The methods disagree on it if two put it in opposite orders, each by more than any stated margin, and it's otherwise too close to tell if one is within that margin. Signs are counted likewise. A percentage is null where the mean size is within the margin. Agreement between methods doesn't show that they're right.", "quantities": [{"quantity": "the defect's cross-section, in Å²", "methods_and_checks": ["Plane-wave PAW DFT in the DFT code gave the probabilities with which the face reflects each Bloch state at the Fermi level of a half-infinite crystal into each other one. Boltzmann's equation then gave what that costs a current along the face, with the crystal's own band velocities and one mean free path for all states. Nothing is fitted. Structures were relaxed in r²SCAN (with rVV10 under a sheet), in cells about 1 nm wide, but for steps and ordered layers. A learned potential first relaxed any defects and roughness, and annealed or melted any cover that was laid at random, which may have ordered. All methods share those structures. Faces and their endings were chosen by their geometry, and not by their energies. drift_lost is 0 for a face that keeps every electron's velocity along it, and 1 for a diffuse one, and it passes 1 where electrons are turned back. One minus it is the specularity that gives a thick film the same resistivity under Fuchs' boundary condition on this crystal's own Fermi surface. That isn't the one that the free-electron formula would fit, nor the share that keeps its wavevector. The added resistivity times the thickness is for one such face on a film that is much thicker than the mean free path, and doesn't depend on that path. Both are means over the current's directions in the face, unless one is named. A point defect's cross-section is the rise in drift_lost over the flat bare face's, times the area for each defect. The atoms are frozen. Left out are roughness on scales beyond the cell, any conduction by surface states or by a covering layer itself, collisions while an electron lingers at the face, and a thin film's own quantised bands. This method missed its lab check. The main method differed from 14 measured rises in resistivity of thin single-crystal films, of 6 elemental metals, by a factor of 1.8 on average (all too low), with a guessed roughness or cover and the other face diffuse. In the one magnet it was over fourfold too low. It differed from 12 measured effects of covering or roughening a face by a factor of 2.0 on average, and on differences between one metal's covers did hardly better than predicting none. Nearly all of those measurements are from one laboratory. No compound has a firm check. Earlier calculations of scattering at faces missed too. For adsorbates in eight small cells, a cutoff of 570 eV, a thicker slab and a denser self-consistent mesh each moved drift_lost by at most 1.5%, four times the summed k-points by at most 3% (but one bare face's by 7%), and a deeper and finer relaxation by at most 6%. Cells 1.5 times as wide moved it by at most 3% for four rough faces and by +13% for an oxidised one, and raised four lone adsorbates' cross-sections by 0 to 23%. A smearing of 0.2 eV can itself change a face's reflections. Quantum wave packets, in tight-binding models fitted to DFT, were run on wide unrelaxed films 4 to 10 nm thick, with a lifetime of 15 fs. Their rise over the bulk's resistivity was the following multiple of this model's for the same finite film: 1.07 to 1.4 for rough Cu(111) and Cu(100), 1.4 to 1.6 for rough Rh(111), 1.6 to 2.4 for rough Mo(100), 0.8 to 0.9 for flat Cu(111), 1.2 to 1.3 for flat Rh(111), and 1.6 to 1.9 for flat Mo(100). On flat Cu(100) they gave a rise of 2 to 4%, where this model gives under 0.5%."], "members": [{"member": "NiAl(100), ending in Al", "note": "It has one in each 131 Å².", "r²SCAN": 3.6, "PBEsol": 3.3, "LAK": 4.4}, {"member": "NiAl(110)", "note": "It has one in each 93 Å².", "r²SCAN": 10.0, "PBEsol": 9.6, "LAK": 9.9}, {"member": "NiAl(111), ending in Al", "note": "It has one in each 128 Å².", "r²SCAN": -2.3, "PBEsol": -2.5, "LAK": -2.2}], "agreement": {"margin": 1.5, "all methods": {"on_each_member's_sign": {"agree": 3, "disagree": 0}, "on_each_pair's_order": {"agree": 3, "disagree": 0}}, "PBEsol against r²SCAN": {"on_each_member's_sign": {"agree": 3, "disagree": 0}, "on_each_pair's_order": {"agree": 3, "disagree": 0}, "mean_difference": -0.3, "mean_absolute_difference_as_percent_of_the_mean_size": 5.7, "mean_absolute_difference_in_changes_between_members_as_percent_of_their_mean_size": 1.6}, "LAK against r²SCAN": {"on_each_member's_sign": {"agree": 3, "disagree": 0}, "on_each_pair's_order": {"agree": 3, "disagree": 0}, "mean_difference": 0.267, "mean_absolute_difference_as_percent_of_the_mean_size": 6.3, "mean_absolute_difference_in_changes_between_members_as_percent_of_their_mean_size": 7.3}}}, {"quantity": "the rise in resistivity times thickness for one defect on each nm², in µΩ cm nm", "methods_and_checks": ["Plane-wave PAW DFT in the DFT code gave the probabilities with which the face reflects each Bloch state at the Fermi level of a half-infinite crystal into each other one. Boltzmann's equation then gave what that costs a current along the face, with the crystal's own band velocities and one mean free path for all states. Nothing is fitted. Structures were relaxed in r²SCAN (with rVV10 under a sheet), in cells about 1 nm wide, but for steps and ordered layers. A learned potential first relaxed any defects and roughness, and annealed or melted any cover that was laid at random, which may have ordered. All methods share those structures. Faces and their endings were chosen by their geometry, and not by their energies. drift_lost is 0 for a face that keeps every electron's velocity along it, and 1 for a diffuse one, and it passes 1 where electrons are turned back. One minus it is the specularity that gives a thick film the same resistivity under Fuchs' boundary condition on this crystal's own Fermi surface. That isn't the one that the free-electron formula would fit, nor the share that keeps its wavevector. The added resistivity times the thickness is for one such face on a film that is much thicker than the mean free path, and doesn't depend on that path. Both are means over the current's directions in the face, unless one is named. A point defect's cross-section is the rise in drift_lost over the flat bare face's, times the area for each defect. The atoms are frozen. Left out are roughness on scales beyond the cell, any conduction by surface states or by a covering layer itself, collisions while an electron lingers at the face, and a thin film's own quantised bands. This method missed its lab check. The main method differed from 14 measured rises in resistivity of thin single-crystal films, of 6 elemental metals, by a factor of 1.8 on average (all too low), with a guessed roughness or cover and the other face diffuse. In the one magnet it was over fourfold too low. It differed from 12 measured effects of covering or roughening a face by a factor of 2.0 on average, and on differences between one metal's covers did hardly better than predicting none. Nearly all of those measurements are from one laboratory. No compound has a firm check. Earlier calculations of scattering at faces missed too. For adsorbates in eight small cells, a cutoff of 570 eV, a thicker slab and a denser self-consistent mesh each moved drift_lost by at most 1.5%, four times the summed k-points by at most 3% (but one bare face's by 7%), and a deeper and finer relaxation by at most 6%. Cells 1.5 times as wide moved it by at most 3% for four rough faces and by +13% for an oxidised one, and raised four lone adsorbates' cross-sections by 0 to 23%. A smearing of 0.2 eV can itself change a face's reflections. Quantum wave packets, in tight-binding models fitted to DFT, were run on wide unrelaxed films 4 to 10 nm thick, with a lifetime of 15 fs. Their rise over the bulk's resistivity was the following multiple of this model's for the same finite film: 1.07 to 1.4 for rough Cu(111) and Cu(100), 1.4 to 1.6 for rough Rh(111), 1.6 to 2.4 for rough Mo(100), 0.8 to 0.9 for flat Cu(111), 1.2 to 1.3 for flat Rh(111), and 1.6 to 1.9 for flat Mo(100). On flat Cu(100) they gave a rise of 2 to 4%, where this model gives under 0.5%."], "members": [{"member": "NiAl(100), ending in Al", "note": "It has one in each 131 Å².", "r²SCAN": 0.4, "PBEsol": 0.38, "LAK": 0.5}, {"member": "NiAl(110)", "note": "It has one in each 93 Å².", "r²SCAN": 1.38, "PBEsol": 1.32, "LAK": 1.38}, {"member": "NiAl(111), ending in Al", "note": "It has one in each 128 Å².", "r²SCAN": -0.37, "PBEsol": -0.4, "LAK": -0.34}], "agreement": {"margin": 0.2, "all methods": {"on_each_member's_sign": {"agree": 3, "disagree": 0}, "on_each_pair's_order": {"agree": 3, "disagree": 0}}, "PBEsol against r²SCAN": {"on_each_member's_sign": {"agree": 3, "disagree": 0}, "on_each_pair's_order": {"agree": 3, "disagree": 0}, "mean_difference": -0.0367, "mean_absolute_difference_as_percent_of_the_mean_size": 5.1, "mean_absolute_difference_in_changes_between_members_as_percent_of_their_mean_size": 2.3}, "LAK against r²SCAN": {"on_each_member's_sign": {"agree": 3, "disagree": 0}, "on_each_pair's_order": {"agree": 3, "disagree": 0}, "mean_difference": 0.0433, "mean_absolute_difference_as_percent_of_the_mean_size": 6.0, "mean_absolute_difference_in_changes_between_members_as_percent_of_their_mean_size": 5.7}}}]}